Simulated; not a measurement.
{"formula": "Ta4FeRu3", "space_group": "I4/mmm", "property": "Mössbauer parameters", "of": {"nucleus": "99Ru"}, "method": {"name": "r²SCAN", "program": "dft", "known_error": "In our tests its isomer shifts missed 11 measured ones by 0.06 mm/s on average, of a range of 1.9."}, "notes": ["The parameters are for atoms at rest. Velocities are for the γ ray of 89.4 keV. The coupling is eQVzz, for the excited level's tabulated quadrupole moment Q of +231 mb (Stone, IAEA, INDC(NDS)-0833, 2021). A site's number counts its element's sites in the structure's order.", "The hyperfine field rests on the calculated magnetic order, leaves out its orbital and dipolar parts, which can be as large, and isn't given as a value. In our tests on two oxides, with parallel spins, it was 0.9 and 2.9 times the measured one.", "The isomer shift is against Ru metal, from the density at the nucleus by a straight line that is fitted to the measured shifts of 11 sites. Four of those are complex ions, which we calculated in salts of our own choice. We haven't compared this nucleus's calculated couplings with measured ones.", "Spin–orbit coupling is left out, which can move the gradients at and beside Ta. In our tests it moved some heavy elements' by next to nothing, and Bi's in Bi₂Se₃ by over half.", "The gradients are those of the magnetic state, whose order, uneven filling of the orbitals or slight distortion can give a site a gradient or an asymmetry that the structure's symmetry forbids.", "The remaining notes are on the crystal's structure and ground state.", "r²SCAN puts the magnetic metals Cr, Fe and Co too low in energy beside many of their compounds, so one that has been made can seem unstable, most of all where that element is among its competing phases.", "A non-collinear magnetic order, of which none was calculated, may be lower.", "r²SCAN can give a metal moments that are too large, or that the real one lacks, and can choose the wrong order."], "caution": "The crystal's structure or ground state is in some doubt; see the notes after the results.", "values": {"sites": {"Ru1": {"isomer_shift_mm_per_s": 0.23, "quadrupole_coupling_mm_per_s": 0.54, "Vzz_1e21_V_per_m2": 6.94, "asymmetry": 0, "Vzz_axis": "along c", "contact_hyperfine_field_T": null}, "Ru2": {"isomer_shift_mm_per_s": -0.02, "quadrupole_coupling_mm_per_s": -0.11, "Vzz_1e21_V_per_m2": -1.44, "asymmetry": 0, "Vzz_axis": "along c", "contact_hyperfine_field_T": null}}, "mean_isomer_shift_mm_per_s": 0.07}, "structure": {"cell": {"a": 4.421, "c": 12.651}, "sites": [["Ta", "8g", 0, 0.5, 0.1216], ["Fe", "2a", 0, 0, 0], ["Ru", "2b", 0, 0, 0.5], ["Ru", "4e", 0, 0, 0.2514]], "relaxed_in": "r²SCAN", "starting_structure": "a calculated one from the Alexandria database"}, "ground_state": {"method": "r²SCAN", "program": "dft", "energy_above_hull_meV_per_atom": 44, "magnetic_order": "ferromagnetic", "kind_of_order_is_decided_in_this_method": false}, "notes_on_the_results": {"notes": ["At Ru1 the calculation gives a contact hyperfine field of +19.7 T, counted as positive along the crystal's net spin moment.", "At Ru2 the calculation gives a contact hyperfine field of +2.1 T, counted as positive along the crystal's net spin moment.", "By Löwdin's projections, Ru1's d orbitals hold 7.28 electrons, and dxy + dx²−y² − (dxz + dyz)/2 − dz² is +0.03, with z along the axis of Vzz; Ru2's d orbitals hold 7.34 electrons, and dxy + dx²−y² − (dxz + dyz)/2 − dz² is +0.02, with z along the axis of Vzz. These counts move charge from anions to cations, so they compare only between sites with like neighbours, and to about 0.03 electron. A positive imbalance makes Vzz more positive, but uneven p orbitals, which aren't counted, often outweigh it.", "The remaining notes are on the crystal's structure and ground state.", "The magnetic order is undecided, since the lowest states are too close to rank with confidence."]}, "run_times": {"this_property": ["r²SCAN single point with electric field gradients, 2 runs (8 atoms, spin-polarised): 33 s (1,600 k-points) and 59 s (3,200 k-points) on 16 vCPUs (AMD EPYC).", "r²SCAN single point (8 atoms, 1,024 k-points, spin-polarised): 34 s on 16 vCPUs (AMD EPYC).", "Together these used 34 vCPU-minutes."]}}